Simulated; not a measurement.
{"formula": "Ce5PrN6", "space_group": "C2/m", "property": "electric field gradients and quadrupole couplings", "method": {"name": "r²SCAN", "program": "our DFT code", "known_error": "In our tests on 74 crystals, none a known magnet or with a U, 83 quadrupole couplings lay typically 10% from the measured ones, but small ones can be far off, and in four salts with nearly degenerate d orbitals Fe's Mössbauer splittings were mostly 1.6 to 3 times too large."}, "notes": ["The gradients are for atoms at rest. Vzz is the tensor's principal value of largest size. A coupling is the size of eQVzz/h, for the isotope's tabulated quadrupole moment Q (Stone, IAEA, INDC(NDS)-0833, 2021). A site's number counts its element's sites in the structure's order.", "Spin–orbit coupling is left out, which can move the gradients at and beside Ce. In our tests it moved some heavy elements' by next to nothing, and Bi's in Bi₂Se₃ by over half.", "The gradients are those of the magnetic state, whose order, uneven filling of the orbitals or slight distortion can give a site a gradient or an asymmetry that the structure's symmetry forbids. Where it makes a site's atoms differ, the largest is given. An NQR line leaves out the hyperfine field of that order, which would split it.", "In our tests on five metals of lanthanides with 4f in the core, each relaxed in both codes, our DFT code's and VASP's gradients at atoms other than the lanthanide and Pt differed by up to a quarter, and small ones and their asymmetries by more.", "Any hyperfine field from the 4f moments of Pr is left out.", "The remaining notes are on the crystal's structure and ground state.", "Pr is calculated as trivalent, with its 4f electrons held in the core, so their moment and levels are left out. Its PAW file is pslibrary's, regenerated with an added f projector that was set by agreement with VASP.", "r²SCAN leaves the 4f electron of trivalent Ce at the Fermi level, which can make an insulator a metal. A partly filled 4f shell has several states in r²SCAN, and a calculation can end in one that is up to 0.1 eV per atom above the lowest.", "r²SCAN can give a metal moments that are too large, or that the real one lacks, and can choose the wrong order."], "caution": "Some of these results are doubtful; see the notes after them.", "values": {"sites": {"Ce1": {"Vzz_1e21_V_per_m2": null}, "Ce2": {"Vzz_1e21_V_per_m2": null}, "Ce3": {"Vzz_1e21_V_per_m2": null}, "Pr": {"Vzz_1e21_V_per_m2": null}, "N1": {"Vzz_1e21_V_per_m2": -0.12, "asymmetry": 0.11, "Vzz_axis": "along b", "isotope": "14N", "quadrupole_coupling_size_MHz": 0.061, "highest_NQR_line_MHz": 0.047}, "N2": {"Vzz_1e21_V_per_m2": 0.1, "asymmetry": 0.42, "Vzz_axis": "at 43° to its shortest bond (to Ce)", "isotope": "14N", "quadrupole_coupling_size_MHz": 0.049, "highest_NQR_line_MHz": 0.042}}}, "structure": {"cell": {"a": 6.244, "b": 10.811, "c": 6.244, "beta": 109.49}, "sites": [["Ce", "2a", 0, 0, 0], ["Ce", "4g", 0, 0.3332, 0], ["Ce", "4h", 0, 0.1666, 0.5], ["Pr", "2d", 0, 0.5, 0.5], ["N", "4i", 0.2424, 0, 0.7551], ["N", "8j", 0.2435, 0.1712, 0.2443]], "relaxed_in": "r²SCAN", "starting_structure": "a calculated one from the Alexandria database"}, "ground_state": {"method": "r²SCAN", "program": "our DFT code", "energy_above_hull_meV_per_atom": 2, "magnetic_order_without_the_4f_moments_of_Pr": "ferromagnetic", "kind_of_order_is_decided_in_this_method": false}, "notes_on_the_results": {"notes": ["In 10²¹ V/m², Vzz comes out as +4.82 (asymmetry 0.96) at Ce1, +3.02 (asymmetry 0.31) at Ce2 and −2.13 (asymmetry 0.11) at Ce3. That isn't given as a value, since the f shell may be partly filled, and this calculation can't be relied on for which of its orbitals are filled.", "In 10²¹ V/m², Vzz comes out as +0.28 (asymmetry 0.66) at Pr. That isn't given as a value, since the 4f electrons are frozen as a round shell, which leaves out their own gradient.", "By Löwdin's projections, N1's p orbital along the axis of Vzz holds 1.37 electrons, and the two across it 1.37 each on average; N2's p orbital along the axis of Vzz holds 1.36 electrons, and the two across it 1.37 each on average. These counts move charge from anions to cations, so they compare only between sites with like neighbours, and to about 0.03 electron. In our tests an imbalance of under 0.2 electron followed the gradient poorly.", "Where the asymmetry is near 1, Vzz's sign and axis say little.", "The remaining notes are on the crystal's structure and ground state.", "The magnetic order is undecided, since the lowest states are too close to rank with confidence."]}, "run_times": {"this_property": ["Our DFT code, r²SCAN single point with electric field gradients, 2 runs (12 atoms, spin-polarised): 1.8 min (8×8×8 k-mesh) and 3.1 min (10×10×10 k-mesh) on 16 vCPUs (Intel Xeon).", "Our DFT code, r²SCAN single point (12 atoms, 8×8×8 k-mesh, spin-polarised): 2.7 min on 16 vCPUs (Intel Xeon).", "Together these used 2.0 vCPU-hours."]}}